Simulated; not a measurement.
{"formula": "Li2MoO3(TeO3)", "space_group": "P2_1/c", "property": "an insulator's quasiparticle gap, as photoemission measures it", "method": {"name": "G₀W₀, starting from the crystal as relaxed in r²SCAN", "program": "dft", "settings": {"start": "HSE06"}, "as_run": ["G₀W₀ from HSE06, by the DFT code, on the structure that r²SCAN relaxed in the DFT code, with the screening's full dependence on frequency and without spin–orbit coupling or phonons."], "by_quantity": ["band gap, least direct gap: G₀W₀ from HSE06"], "in_general": "One step of many-body perturbation theory corrects a starting functional's band edges for screened exchange and correlation. Excitons, phonons and spin–orbit coupling, which usually lower absorption edges, are left out. Started from r²SCAN it averaged 0.1 eV above 24 simple solids' measured gaps, and started from HSE06 0.3, scattering by 0.2. From r²SCAN, shallow filled d levels left gaps too narrow, by 1.4 eV in CuCl and 0.5 in ZnO, probably partly because our basis is incomplete. The DFT code calculates the quasiparticle levels. Our own scripts extrapolate them in plane waves and k-points, interpolate the corrections onto the crystal's denser bands, and for heavy atoms may estimate spin–orbit coupling from its effect in r²SCAN."}, "notes": ["G₀W₀ from HSE06, by the DFT code, on the structure that r²SCAN relaxed in the DFT code, with the screening's full dependence on frequency and without spin–orbit coupling or phonons."], "structure": {"cell": {"a": 5.378, "b": 13.071, "c": 8.437, "beta": 124.49}, "sites": [["Li", "4e", 0.0335, 0.0685, 0.2348], ["Li", "4e", 0.2606, 0.1458, 0.0169], ["Mo", "4e", 0.4736, 0.0892, 0.7545], ["Te", "4e", 0.1845, 0.7081, 0.9351], ["O", "4e", 0.1661, 0.055, 0.7675], ["O", "4e", 0.1943, 0.691, 0.71], ["O", "4e", 0.2179, 0.2495, 0.6908], ["O", "4e", 0.3025, 0.0209, 0.1627], ["O", "4e", 0.3107, 0.091, 0.5078], ["O", "4e", 0.3329, 0.6553, 0.4652]], "relaxed_in": "r²SCAN", "starting_structure": "a measured one from the Crystallography Open Database"}, "values": {"band_gap_by_G₀W₀_from_HSE06_in_eV": 5.52, "least_direct_gap_by_G₀W₀_from_HSE06_in_eV": 5.63, "excess_of_the_least_direct_gap_over_the_band_gap_by_G₀W₀_from_HSE06_in_eV": 0.11}, "notes_on_the_results": {"notes": ["Band gap by G₀W₀: 5.52 eV, indirect, from Γ to the zone-boundary point k = (0, 0, 0.5). The least direct gap is 5.63 eV, at Γ. Here k is in the reciprocal axes of the conventional cell.", "In HSE06, G₀W₀'s two edge states lie 4.26 eV apart. With bare exact exchange in place of HSE06's exchange and correlation they would lie 12.3 eV apart, so screening takes back 6.8 eV. The quasiparticles' weights Z are 0.80 at the top and 0.81 at the bottom.", "Convergence: 12 k-points, with the screening and the empty bands cut off at 100 eV, give an unconverged 5.45 eV. Extrapolating the mesh, from 8 and 12 points, changes that by 0.00 eV. Extrapolating the basis, by runs with harder PAW files and cutoffs of up to 260 eV on a coarser mesh, from r²SCAN, and by a remainder that is fitted to higher cutoffs in small cells, changes it by +0.07 eV. The numerical error is about ±0.06 eV, mostly from the basis.", "Spin–orbit coupling narrows r²SCAN's gap by 0.02 eV."], "on_the_method": {"caveats": ["The numerical error is about ±0.06 eV, mostly from the basis."], "uncertainty_of_the_calculation": {"band gap": "0.06 eV"}}}, "run_times": {"this_calculation": ["G₀W₀@HSE06 quasiparticle energies with their ground state (40 atoms, 8 k-points, 1,254 bands, 100 eV screening cutoff): 4.3 min on 16 vCPUs (Intel Xeon).", "G₀W₀@HSE06 quasiparticle energies with their ground state (40 atoms, 12 k-points, 1,254 bands, 100 eV screening cutoff): 3.8 min on 60 vCPUs (Intel Xeon).", "G₀W₀@r²SCAN quasiparticle energies with their ground state, 2 runs (40 atoms, 2 k-points): 46 s (1,254 bands, 100 eV screening cutoff) and 99 s (1,338 bands, 105 eV screening cutoff) on 4 vCPUs (Intel Xeon).", "G₀W₀@r²SCAN quasiparticle energies with their ground state (40 atoms, 2 k-points, 2,497 bands, 165 eV screening cutoff): 2.7 min on 16 vCPUs (Intel Xeon).", "G₀W₀@r²SCAN quasiparticle energies with their ground state (40 atoms, 2 k-points, 4,798 bands, 260 eV screening cutoff): 1.7 min on 60 vCPUs (Intel Xeon).", "r²SCAN single point with band energies (40 atoms, 20 k-points, bands at 6 k-points): 16 s on 16 vCPUs (Intel Xeon).", "r²SCAN single point with band energies (40 atoms, 20 k-points, bands at 1 k-point): 24 s on 4 vCPUs (Intel Xeon).", "r²SCAN+SOC single point with band energies (40 atoms, 20 k-points, with a search for the band edges over many further k-points): 30 s on 16 vCPUs (AMD EPYC).", "Together these used 7.7 vCPU-hours."]}}